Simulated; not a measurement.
{"film": "amorphous Ga₂O₃", "defect": "one added H", "series": "Added H atoms in amorphous Ga₂O₃, from site to site", "method": "Plane-wave PAW DFT in our DFT code, at the one k-point (¼, ¼, ¼) and at the film's own fixed lattice. r²SCAN found the structures, with the middle of a smooth cutoff at 330 eV in the searches and then at 540 eV. HSE06, DD-PBE0 and HISS are single points at those structures, at 510 eV. DD-PBE0 has 1/ε∞ = 0.307 of exact exchange, by the film's calculated ε∞, and HISS is a double range-separated hybrid. An even number of electrons was relaxed without spin, and then tested for a lower magnetic state in r²SCAN, but in the hybrids only at saddles with a narrow gap. \"HSE06, relaxed\" is no single point, but has each structure converged again in HSE06. At each charge DFT relaxed starting structures about the site, and for a full shell that stayed there a learned potential proposed more. The lowest form at the site was taken, which needn't be the lowest in the cell. Where hops were searched, it then settled, step by step, into any lower minimum that it reaches with its electrons kept, either over less than 0.2 eV or, if that minimum is no hop away, by a way no higher than its lowest hop. Values are for the settled form unless they say otherwise. H was searched throughout one sphere, of radius 3.5 Å about an O, so its forms lie at different places. At +1 it's a hydroxyl. At −1 it was searched as H⁻ on metal, and separately as a hydroxyl beside two electrons that metals trap within 4.2 Å of the H, and a level takes the lower of those in each method unless it says otherwise. That second search mostly began by drawing two metals together as the O between them made way. It had no learned potential, hops or settling, so how fast its form arises is unknown, and charge 0 wasn't started from it. A hop moves an O or H by over 1.5 Å to another site, or changes what an H is bonded to. It keeps any trapped electrons at every minimum and saddle on its way, and in r²SCAN has a barrier back of at least 0.15 eV. Its barrier is r²SCAN's highest saddle over the start, with no zero-point energy or correction for images. Where it has several, those within 0.1 eV of that one were tested too, and some lower ones, as where its prefactor is large. Its rate adds the waiting time over any of them that lengthens the wait by a quarter or more in some method. An untested one may still be the slowest. A rate is along that one way, and counts no time in any minimum but the start. A hop's end may fall further. A single hop may be undone, so these aren't the activation energies of diffusion. Climbing-image nudged elastic bands (NEBs) ran towards the likeliest neighbouring minima. A saddle was sought at each hump, and any that converged was relaxed down both sides, until saddles, or NEBs with no hump, joined the two ends, or a few rounds had run. The lowest hops found are given, with each sort of end in turn. Rates are from harmonic transition-state theory with quantum modes and no thermal expansion, times Skodje and Truhlar's tunnelling factor for a parabolic barrier. A prefactor is one saddle's rate divided by exp(−barrier/kT), so it includes the zero-point energy, which the barrier leaves out. Every method's rate has r²SCAN's prefactor, in which any other mode within 15 cm⁻¹ of zero counts as 15. The modes are the whole cell's, at the lower cutoff. Structures and charges are r²SCAN's. In, Ga and Zn count as bonded to O within 2.65, 2.35 and 2.5 Å, and to H within 2.45, 2.2 and 2.25. A bond to O is broken or made if it passes that by 0.15 Å on both sides. Coordinates are in Å from the O, the vacant site, the H or the middle of two H.", "film's_making": "The film is modelled by 8 cubic, periodic and stoichiometric cells of 180 atoms, with no surface and no hydrogen of their own. A learned potential cooled each from a melt, at 10 K/ps from 1,900 to 700 K, at no pressure. r²SCAN relaxed the cells to zero pressure, though a cube keeps a shear stress of about 1 GPa, and aged them: it put a vacancy (neutral, and +2) or a proton at each O, or a hydride beside each metal atom, relaxed, undid that and relaxed again, and kept any form that was over 0.04 eV lower with no O–O or metal–metal bond. A wider search can still find lower ones. A sputtered or ALD film isn't made so, and its structure may differ.", "known_errors": "At 34 sites r²SCAN's search was repeated with twice the effort and another seed. Of their 50 lowest barriers, 37 stayed within 0.05 eV. The rest moved by a median of 24%, and three several-fold, mostly as the defect began in another form. At the full cutoff and with opposite finite differences, 12 hops' r²SCAN prefactors moved by 0.08 of a decade (root mean square; 20%), but the harmonic approximation itself wasn't tested. Converged again in cells eight times as large, in r²SCAN at the lower cutoff, 61 barriers moved by 0.10 eV (root mean square; 12% of their mean), and most where the defect rearranges the film widely. Nine more had saddles whose filled level lay over r²SCAN's conduction edge or within 0.3 eV of it, and at least four of those ionised. Even with their electrons kept at the defect, the nine fell by 25% on average (17% in HSE06 at those structures), and two by over 75%. At the same structures, 31 r²SCAN barriers differed in VASP by 0.05 eV (root mean square; 6%). Against the RPA at the same structures, 36 barriers of defects with H were on average 12% lower in r²SCAN, and 7 to 8% in HSE06 and DD-PBE0, while HISS's scattered by 12%. For 24 of bare vacancies, the root mean square difference was 5% in HSE06 and DD-PBE0, 10% in r²SCAN and 14% in HISS. ", "lab_check": "We found no measurement of single hops in a film, or of H⁻'s, so only H⁺'s long-range diffusion was tested. For H⁺ in crystalline In₂O₃, HSE06's diffusivity at 450 °C was 6 times the measured one, within our bar of 30 times, but its activation energy was 44% (0.21 eV) too high, which misses our bar of 25%. In amorphous InGaZnO₄, HSE06's diffusivity (a geometric mean of eight cells) was off from four measured ones by a factor of 12 (from the logarithms' root mean square), within the bar of 30, being about 12 times too low at 100 °C and 19 times too high at 400. Its activation energy was 54% (0.44 eV) over the slope through those four, which misses the bar of 25%, and the other methods' were 46 to 68% over. The search was widened after the first comparison, in which HSE06 had a factor of 14 and 61%. The four are from one study, by way of a later paper's figure, of films rich in H whose ratio we took to be 1:1:1, and don't lie on one line: deuterium's slope up to 200 °C is 0.89 eV, and H's from 300 °C is 1.29. In crystalline ZnO, where we set no bar as measured slopes disagree, HSE06's diffusivity at 300 °C was about 85 times two measured ones, which traps may lower. Models of films' anneals and transistors' drift that were built on like calculations have missed their tests against measurements.", "cell": {"atoms": "Ga72 O108", "side_Å": 12.87, "film's_density_g/cm³": 5.26}, "site": "cell 5, site 116, an O that was chosen at random, apart from its cell's others", "charges": [{"charge": "+1", "start": {"hydrogen_is": "a hydroxyl", "hydrogen": [{"nearest_O_Å": 1.009, "next_O_Å": 1.62, "between_those_O_Å": 2.61, "nearest_O's_metals": "Ga at 1.86 Å (4 O), Ga at 1.95 Å (5 O)", "Bader_charge_e": 0.63}]}, "search": "31 relaxations at neighbouring places, 65 NEBs and 64 saddles", "hops": [{"hop": "the proton moves to another O", "saddles_on_the_way": 2, "H_moves_Å": [3.74], "film's_change": {"furthest_move": "O by 0.45 Å", "bonds_broken": "1 Ga–O", "bonds_made": "1 Ga–O"}, "saddle": {"its_unstable_mode_moves_most": "H", "hydrogen": [{"nearest_O_Å": 1.209, "next_O_Å": 1.26, "between_those_O_Å": 2.36, "nearest_O's_metals": "Ga at 1.86 Å (4 O), Ga at 2.02 Å (5 O), Ga at 2.15 Å (5 O)", "Bader_charge_e": 0.62}], "atoms_within_3.5_Å_of_the_moving_H_xyz": "H 0.00 0.00 0.00; O -1.17 0.12 0.27; O 1.02 -0.74 0.06; Ga -0.24 -1.56 1.25; Ga -2.16 -0.58 -1.14; Ga 2.51 -0.18 0.93; Ga -1.63 0.85 2.10; O -0.39 -0.45 2.74; O -1.63 -2.44 0.31; O -1.84 0.82 -2.38; O 1.96 0.77 2.37; O -0.81 3.17 -0.55; O -0.68 2.46 2.20; O -1.52 -1.59 -2.59", "imaginary_wavenumber_cm⁻¹": 1057}, "end": {"hydrogen_is": "a hydroxyl", "hydrogen": [{"nearest_O_Å": 0.972, "next_O_Å": 2.21, "between_those_O_Å": 3.03, "nearest_O's_metals": "Ga at 1.94 Å (5 O), Ga at 2.07 Å (5 O), Ga at 2.14 Å (5 O)", "Bader_charge_e": 0.61}]}, "end_over_the_start_eV": {"r²SCAN": 0.32, "HSE06": 0.35, "DD-PBE0": 0.38, "HISS": 0.43, "HSE06, relaxed": 0.36}, "barrier_eV": {"r²SCAN": 0.73, "HSE06": 0.76, "DD-PBE0": 0.81, "HISS": 0.9, "HSE06, relaxed": 0.76}, "barrier's_range_across_methods": {"eV": 0.17, "percent_of_their_mean": 22}, "zero-point_change_eV": -0.13, "rates": {"100 °C": {"prefactor_THz": 2700.0, "log10_of_the_rate_per_second": {"r²SCAN": 5.5, "HSE06": 5.1, "DD-PBE0": 4.5, "HISS": 3.2, "HSE06, relaxed": 5.2}, "range_in_decades": 2.3, "H's_rate_over_D's": 4.6}, "250 °C": {"prefactor_THz": 720.0, "log10_of_the_rate_per_second": {"r²SCAN": 7.8, "HSE06": 7.5, "DD-PBE0": 7.0, "HISS": 6.1, "HSE06, relaxed": 7.5}, "range_in_decades": 1.7, "H's_rate_over_D's": 2.7}, "400 °C": {"prefactor_THz": 390.0, "log10_of_the_rate_per_second": {"r²SCAN": 9.1, "HSE06": 8.9, "DD-PBE0": 8.5, "HISS": 7.8, "HSE06, relaxed": 8.9}, "range_in_decades": 1.3, "H's_rate_over_D's": 2.2}}}, {"hop": "the proton moves to another O", "saddles_on_the_way": 1, "H_moves_Å": [1.72], "film's_change": {"furthest_move": "O by 1.29 Å", "move_over_0.5_Å": "2 O", "bonds_broken": "2 Ga–O"}, "saddle": {"its_unstable_mode_moves_most": "H", "hydrogen": [{"nearest_O_Å": 1.229, "next_O_Å": 1.24, "between_those_O_Å": 2.31, "nearest_O's_metals": "Ga at 1.82 Å (4 O), Ga at 1.99 Å (5 O), Ga at 2.21 Å (5 O)", "Bader_charge_e": 0.63}], "atoms_within_3.5_Å_of_the_moving_H_xyz": "H 0.00 0.00 0.00; O -1.09 -0.54 0.14; O 0.69 0.86 0.56; Ga -0.64 0.39 1.84; O 1.65 -2.08 0.20; Ga -1.44 -2.33 0.10; Ga -2.55 0.98 -0.51; O -2.12 1.42 1.24; O 0.01 -1.27 2.63; Ga 2.12 1.46 1.47; O 1.28 -0.70 -2.62; O -2.23 0.09 -2.17; Ga 2.26 -1.91 -1.55; Ga 1.68 -1.98 2.15", "imaginary_wavenumber_cm⁻¹": 1221}, "end": {"hydrogen_is": "a hydroxyl", "hydrogen": [{"nearest_O_Å": 0.97, "next_O_Å": 2.3, "between_those_O_Å": 2.63, "nearest_O's_metals": "Ga at 1.83 Å (4 O), Ga at 1.96 Å (5 O)", "Bader_charge_e": 0.62}]}, "end_over_the_start_eV": {"r²SCAN": 0.97, "HSE06": 0.94, "DD-PBE0": 0.92, "HISS": 0.91, "HSE06, relaxed": 0.94}, "barrier_eV": {"r²SCAN": 1.51, "HSE06": 1.49, "DD-PBE0": 1.5, "HISS": 1.54, "HSE06, relaxed": 1.5}, "barrier's_range_across_methods": {"eV": 0.05, "percent_of_their_mean": 3}, "zero-point_change_eV": -0.11, "rates": {"100 °C": {"prefactor_THz": 2800.0, "log10_of_the_rate_per_second": {"r²SCAN": -5.0, "HSE06": -4.7, "DD-PBE0": -4.9, "HISS": -5.3, "HSE06, relaxed": -4.8}, "range_in_decades": 0.6, "H's_rate_over_D's": 6.1}, "250 °C": {"prefactor_THz": 680.0, "log10_of_the_rate_per_second": {"r²SCAN": 0.3, "HSE06": 0.5, "DD-PBE0": 0.3, "HISS": 0.0, "HSE06, relaxed": 0.4}, "range_in_decades": 0.4, "H's_rate_over_D's": 3.1}, "400 °C": {"prefactor_THz": 370.0, "log10_of_the_rate_per_second": {"r²SCAN": 3.2, "HSE06": 3.4, "DD-PBE0": 3.3, "HISS": 3.1, "HSE06, relaxed": 3.3}, "range_in_decades": 0.3, "H's_rate_over_D's": 2.3}}}, {"hop": "the proton moves to another O", "saddles_on_the_way": 2, "H_moves_Å": [3.2], "film's_change": {"furthest_move": "Ga by 0.75 Å", "move_over_0.5_Å": "1 Ga", "bonds_broken": "2 Ga–O", "bonds_made": "1 Ga–O"}, "saddle": {"its_unstable_mode_moves_most": "H", "hydrogen": [{"nearest_O_Å": 1.167, "next_O_Å": 1.2, "between_those_O_Å": 2.34, "nearest_O's_metals": "Ga at 1.83 Å (4 O), Ga at 1.88 Å (5 O)", "Bader_charge_e": 0.62}], "atoms_within_3.5_Å_of_the_moving_H_xyz": "H 0.00 0.00 0.00; O 0.33 0.95 0.59; O -0.07 -1.12 -0.43; Ga 0.16 -1.44 1.46; Ga 1.53 1.31 -0.75; Ga -1.81 -1.08 -1.45; O -1.51 -0.81 1.94; O -2.62 0.33 -0.63; Ga 0.86 -1.53 -2.15; Ga 0.51 1.32 2.42; O 2.14 -0.07 -1.84; O -0.60 -0.33 -2.77; O 1.31 -0.52 2.55; Ga -2.65 0.40 1.16; O 0.38 2.30 -1.78", "imaginary_wavenumber_cm⁻¹": 386}, "end": {"hydrogen_is": "a hydroxyl", "hydrogen": [{"nearest_O_Å": 0.975, "next_O_Å": 1.7, "between_those_O_Å": 2.41, "nearest_O's_metals": "Ga at 1.98 Å (6 O), Ga at 2.01 Å (5 O), Ga at 2.05 Å (5 O)", "Bader_charge_e": 0.59}]}, "end_over_the_start_eV": {"r²SCAN": 1.33, "HSE06": 1.29, "DD-PBE0": 1.26, "HISS": 1.25, "HSE06, relaxed": 1.29}, "barrier_eV": {"r²SCAN": 1.53, "HSE06": 1.47, "DD-PBE0": 1.45, "HISS": 1.42, "HSE06, relaxed": 1.47}, "barrier's_range_across_methods": {"eV": 0.11, "percent_of_their_mean": 8}, "zero-point_change_eV": -0.05, "rates": {"100 °C": {"prefactor_THz": 95.0, "log10_of_the_rate_per_second": {"r²SCAN": -6.7, "HSE06": -5.9, "DD-PBE0": -5.5, "HISS": -5.1, "HSE06, relaxed": -5.9}, "range_in_decades": 1.5, "H's_rate_over_D's": 2.5}, "250 °C": {"prefactor_THz": 59.0, "log10_of_the_rate_per_second": {"r²SCAN": -1.0, "HSE06": -0.4, "DD-PBE0": -0.2, "HISS": 0.1, "HSE06, relaxed": -0.4}, "range_in_decades": 1.1, "H's_rate_over_D's": 1.9}, "400 °C": {"prefactor_THz": 45.0, "log10_of_the_rate_per_second": {"r²SCAN": 2.2, "HSE06": 2.6, "DD-PBE0": 2.8, "HISS": 3.1, "HSE06, relaxed": 2.7}, "range_in_decades": 0.8, "H's_rate_over_D's": 1.7}}}], "notes": ["It also shifts to and from a neighbouring place, over less than 0.2 eV and with too low a barrier back to count as a hop."]}, {"charge": "−1", "start": {"hydrogen_is": "H on metal", "hydrogen": [{"nearest_O_Å": 2.349, "its_metals": "Ga at 1.54 Å (3 O), Ga at 2.15 Å (5 O)", "Bader_charge_e": -0.43}]}, "search": "22 relaxations at neighbouring places, 17 NEBs and 24 saddles", "ionising": "It can give electrons to the conduction band, as it becomes a hydroxyl. In r²SCAN the lowest such way found has its top 1.02 eV over the start. That is only an upper bound, and has no rate, since the band lies well over its true edge at this k-point.", "hops": [{"hop": "H moves among the metals", "saddles_on_the_way": 2, "H_moves_Å": [3.49], "film's_change": {"furthest_move": "O by 1.75 Å", "move_over_0.5_Å": "7 O and 3 Ga", "bonds_broken": "3 Ga–O", "bonds_made": "6 Ga–O"}, "saddle": {"its_unstable_mode_moves_most": "O", "hydrogen": [{"nearest_O_Å": 2.206, "its_metals": "Ga at 1.57 Å (4 O)", "Bader_charge_e": -0.42}], "moving_O's_metals": "Ga at 1.88 Å (5 O), Ga at 1.96 Å (5 O), Ga at 2.04 Å (6 O)", "atoms_within_3.5_Å_of_the_moving_O_xyz": "O 0.00 0.00 0.00; Ga 1.00 -1.58 -0.15; Ga -0.10 1.69 -0.99; Ga -1.19 -0.63 1.54; Ga 1.94 1.14 1.14; O 1.96 -0.76 1.47; O 0.73 2.40 0.54; O -0.50 -2.43 0.76; O -1.94 1.19 1.51; O 0.51 0.82 -2.60; O -2.67 -1.03 0.21; O 1.07 -1.75 -2.00; O -1.97 1.68 -1.26; Ga -2.98 0.82 0.02; O -0.25 -0.24 3.18; Ga -0.07 -0.80 -3.16", "imaginary_wavenumber_cm⁻¹": 60}, "end": {"hydrogen_is": "H on metal", "hydrogen": [{"nearest_O_Å": 2.482, "its_metals": "Ga at 1.54 Å (3 O)", "Bader_charge_e": -0.37}]}, "end_over_the_start_eV": {"r²SCAN": 0.38, "HSE06": 0.43, "DD-PBE0": 0.46, "HISS": 0.47, "HSE06, relaxed": 0.44}, "barrier_eV": {"r²SCAN": 0.88, "HSE06": 0.95, "DD-PBE0": 1.01, "HISS": 1.13, "HSE06, relaxed": 0.94}, "barrier's_range_across_methods": {"eV": 0.25, "percent_of_their_mean": 25}, "zero-point_change_eV": -0.07, "other_saddles_that_slow_it": [{"over_r²SCAN's_highest_eV": {"r²SCAN": -0.07, "HSE06": -0.09, "DD-PBE0": -0.11, "HISS": -0.18}, "imaginary_wavenumber_cm⁻¹": 42, "zero-point_change_eV": -0.05, "prefactor_THz": {"100 °C": 66.0, "250 °C": 51.0, "400 °C": 45.0}}], "rates": {"100 °C": {"prefactor_THz": 220.0, "log10_of_the_rate_per_second": {"r²SCAN": 2.3, "HSE06": 1.5, "DD-PBE0": 0.7, "HISS": -0.9, "HSE06, relaxed": 1.5}, "range_in_decades": 3.2, "H's_rate_over_D's": 1.1}, "250 °C": {"prefactor_THz": 160.0, "log10_of_the_rate_per_second": {"r²SCAN": 5.5, "HSE06": 4.9, "DD-PBE0": 4.4, "HISS": 3.3, "HSE06, relaxed": 5.0}, "range_in_decades": 2.2, "H's_rate_over_D's": 1.1}, "400 °C": {"prefactor_THz": 140.0, "log10_of_the_rate_per_second": {"r²SCAN": 7.2, "HSE06": 6.8, "DD-PBE0": 6.5, "HISS": 5.6, "HSE06, relaxed": 6.9}, "range_in_decades": 1.6, "H's_rate_over_D's": 1.1}}, "notes": ["Its rates, and H's over D's (in r²SCAN), count the other saddle given too, while the barrier and the prefactor beside them are those of r²SCAN's highest alone. A height over it is from single points at both saddles, as the search left them, with spin tested only at a narrow gap. Relaxed HSE06 takes HSE06's."]}, {"hop": "from H on metal to a hydroxyl", "saddles_on_the_way": 2, "H_moves_Å": [3.03], "film's_change": {"furthest_move": "O by 0.81 Å", "move_over_0.5_Å": "2 O and 3 Ga", "bonds_broken": "6 Ga–O", "bonds_made": "3 Ga–O"}, "saddle": {"its_unstable_mode_moves_most": "H", "hydrogen": [{"nearest_O_Å": 1.243, "next_O_Å": 2.57, "between_those_O_Å": 3.4, "nearest_O's_metals": "Ga at 1.83 Å (4 O), Ga at 1.84 Å (5 O), Ga at 2.28 Å (4 O)", "Bader_charge_e": -0.01}], "atoms_within_3.5_Å_of_the_moving_H_xyz": "H 0.00 0.00 0.00; O 0.48 -1.14 -0.15; Ga 0.50 0.25 1.65; Ga -0.68 1.60 -0.36; Ga -1.05 -2.15 0.05; Ga 1.75 -1.11 -1.47; O -1.89 0.90 -1.49; O 1.79 1.63 1.51; O 0.78 2.43 -1.29; O -2.67 -1.31 0.43; O 1.86 -0.93 2.21; O 2.83 0.37 -1.16; O -0.57 -2.18 2.16; O -1.24 2.73 0.98; O -1.23 -2.15 -1.99; O -0.57 0.78 3.10; Ga -3.31 0.36 -0.48; Ga 2.30 2.56 -0.10; O 1.04 -0.93 -3.16", "imaginary_wavenumber_cm⁻¹": 1045}, "end": {"hydrogen_is": "a hydroxyl", "hydrogen": [{"nearest_O_Å": 1.032, "next_O_Å": 1.61, "between_those_O_Å": 2.61, "nearest_O's_metals": "Ga at 1.87 Å (4 O), Ga at 1.89 Å (4 O)", "Bader_charge_e": 0.63}], "trapped_electrons": {"of_the_highest_filled_level": "Ga with 3 O has 22% (and gains 0.68 e), Ga with 3 O has 17% (and gains 0.45 e)", "closest_of_those_metals": "Ga–Ga at 2.39 Å, against 3.16 in the perfect film"}}, "end_over_the_start_eV": {"r²SCAN": 1.27, "HSE06": 1.2, "DD-PBE0": 1.26, "HISS": 1.32, "HSE06, relaxed": 1.2}, "barrier_eV": {"r²SCAN": 1.9, "HSE06": 1.91, "DD-PBE0": 1.98, "HISS": 2.1, "HSE06, relaxed": 1.91}, "barrier's_range_across_methods": {"eV": 0.21, "percent_of_their_mean": 10}, "zero-point_change_eV": -0.09, "rates": {"100 °C": {"prefactor_THz": 870.0, "log10_of_the_rate_per_second": {"r²SCAN": -10.7, "HSE06": -10.9, "DD-PBE0": -11.9, "HISS": -13.5, "HSE06, relaxed": -10.8}, "range_in_decades": 2.8, "H's_rate_over_D's": 3.1}, "250 °C": {"prefactor_THz": 350.0, "log10_of_the_rate_per_second": {"r²SCAN": -3.7, "HSE06": -3.9, "DD-PBE0": -4.6, "HISS": -5.7, "HSE06, relaxed": -3.8}, "range_in_decades": 2.0, "H's_rate_over_D's": 2.1}, "400 °C": {"prefactor_THz": 230.0, "log10_of_the_rate_per_second": {"r²SCAN": 0.2, "HSE06": 0.1, "DD-PBE0": -0.5, "HISS": -1.4, "HSE06, relaxed": 0.1}, "range_in_decades": 1.5, "H's_rate_over_D's": 1.8}}}]}], "note_on_the_runs": "A run of rough relaxations has up to four, with the time of all and the steps of the longest.", "run_times": ["rough r²SCAN relaxations of a search, in our DFT code, 15 runs (181 atoms): 182 to 708 s each on 8 vCPUs (AMD EPYC).", "rough r²SCAN bands, with their saddles and descents, in our DFT code, 82 runs (181 atoms): 156 to 3,353 s each on 8 vCPUs (AMD EPYC, Intel Xeon).", "r²SCAN saddle search and single point, in our DFT code, 6 runs (181 atoms): 194 to 723 s each on 8 vCPUs (AMD EPYC, Intel Xeon).", "single points in HSE06, DD-PBE0, HISS, with the search for lower states, in our DFT code, 10 runs (181 atoms): 35 to 43 s each on one H200.", "HSE06 saddle search and single point, in our DFT code, 5 runs (181 atoms): 25 to 32 s each on one H200.", "r²SCAN relaxation and single point, in our DFT code, 5 runs (181 atoms): 166 to 239 s each on 8 vCPUs (AMD EPYC).", "HSE06 relaxation and single point, in our DFT code, 5 runs (181 atoms): 18 to 23 s each on one H200.", "the whole cell's rough r²SCAN force constants, by finite differences, in our DFT code, 7 runs (181 atoms): 161 to 168 s each on one H200.", "the whole cell's rough r²SCAN force constants, by finite differences, in our DFT code (181 atoms): 248 s on one H100.", "single points in r²SCAN, HSE06, DD-PBE0, HISS, with the search for lower states, in our DFT code, 2 runs (181 atoms): 39 to 49 s each on one H100."]}